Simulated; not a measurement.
{"formula": "SrScBi2", "space_group": "R-3m", "property": "relaxed structure and formation energy", "method": {"name": "r²SCAN+rVV10", "program": "our DFT code"}, "notes": ["A learned potential took the relaxation's first steps, and DFT finished it. No distortion of lower symmetry was looked for, except any that an order of spins or orbitals brings, so the crystal may be unstable against one.", "The values with spin–orbit coupling rest on a further run, with no atom moved. All the others leave it out. In our tests on six compounds, our DFT code and VASP differed by 0.01 eV per atom on average in the coupling's effect on the formation energy.", "The hull is built from a list of measured and predicted phases of these elements, in the same method. Most of those were relaxed by a learned potential and then loosely by DFT, which in a few left the potential's cell as it was.", "In our tests the cohesive energies of 22 transition metals missed by 0.4 eV per atom on average, and a compound carries its elements' errors in proportion.", "Without spin–orbit coupling, which lowers free atoms of Tl, Pb, Bi and Po, the cohesive energy is too high.", "The states at the Fermi level are averaged over about 0.1 eV.", "Our list of phases has no other structure of this formula, so none was compared."], "structure": {"cell": {"a": 4.449, "c": 22.616}, "sites": [["Sr", "3a", 0, 0, 0], ["Sc", "3b", 0, 0, 0.5], ["Bi", "6c", 0, 0, 0.2365]], "relaxed_in": "r²SCAN+rVV10", "before_relaxation": {"source": "a calculated one from the Alexandria database", "space_group": "R-3m", "cell": {"a": 4.457, "c": 23.177}, "sites": [["Sr", "3a", 0, 0, 0], ["Sc", "3b", 0, 0, 0.5], ["Bi", "6c", 0, 0, 0.2366]]}}, "values": {"formation_energy_eV_per_atom": -0.857, "energy_above_hull_meV_per_atom": 85, "cohesive_energy_eV_per_atom": 3.67, "band_gap_eV": 0.0, "states_at_fermi_level_per_eV_per_atom": 0.53, "unenhanced_sommerfeld_coefficient_mJ_per_K2_per_mol_of_atoms": 1.26, "density_g_per_cm3": 7.07, "volume_Å3_per_atom": 32.31, "magnetic_order": "none", "formation_energy_with_spin_orbit_eV_per_atom": -0.886, "band_gap_with_spin_orbit_eV": 0.0, "states_at_fermi_level_with_spin_orbit_per_eV_per_atom": 0.5, "dimensions_of_bonding": 3, "is_polar": false, "nearest_neighbours_Å": {"Sc–Bi": 3.02, "Sr–Bi": 3.37}, "neighbours": {"Sr": "6 Bi at 3.37 Å [octahedron, angles 82 to 98°]", "Sc": "6 Bi at 3.02 Å [octahedron, angles 85 to 95°]", "Bi": "3 Sc at 3.02 Å and 3 Sr at 3.37 Å"}, "lowest_mixture_of_other_formulas": [{"formula": "ScBi", "space_group": "P6_3/mmc", "share_of_atoms": 0.5, "formation_energy_eV_per_atom": -0.864, "structure_is_from": "our own calculations"}, {"formula": "Sr11Bi10", "space_group": "I4/mmm", "share_of_atoms": 0.404, "formation_energy_eV_per_atom": -1.06, "structure_is_from": "the Materials Project"}, {"formula": "Sr2Bi3", "space_group": "Pnna", "share_of_atoms": 0.096, "formation_energy_eV_per_atom": -0.855, "structure_is_from": "the Materials Project"}], "energy_above_that_mixture_meV_per_atom": 85}, "notes_on_the_results": {"notes": ["The formation energy is relative to fcc Sr (ferromagnetic in r²SCAN+rVV10, unlike the real metal; the moments lower that metal by about 8 meV per Sr atom), hcp Sc (ferromagnetic in r²SCAN+rVV10, unlike the real metal; the moments lower that metal by about 40 meV per Sc atom) and rhombohedral Bi.", "No moments survive from a start with parallel spins."], "on_the_method": {"known_error": "On compounds with a large volume per atom in our tests, it missed measured formation enthalpies by 0.06 eV per atom and volumes by 1.7% on average. Its competing phases and elements may have used any of our builds. Put on one zero, their energies agreed within 0.13 meV per atom in nine of ten, but about one magnetic run in fifty ended in another state."}}, "run_times": {"relaxation_and_ground_state": ["The learned potential PET-MAD, first guess at the structure, which DFT may not use (4 atoms): 17 s on 4 vCPUs (Intel Xeon).", "Our DFT code, r²SCAN+rVV10 single point, 3 runs (4 atoms): from 6 s (75 k-points, spin-polarised) to 8 s (256 k-points, spin-polarised, light settings) on 4 vCPUs (AMD EPYC), summing to 20 s.", "Our DFT code, r²SCAN+rVV10 relaxation (4 atoms, 338 k-points, 5 steps): 14 s on 4 vCPUs (AMD EPYC).", "Our DFT code, r²SCAN+rVV10 relaxation (4 atoms, 1,728 k-points, 4 steps): 10 s on 16 vCPUs (AMD EPYC).", "Our DFT code, r²SCAN+rVV10 single point with band energies (4 atoms, 392 k-points, bands at 180 k-points): 13 s on 4 vCPUs (AMD EPYC).", "Our DFT code, r²SCAN+rVV10 single point with density of states (4 atoms, 1,323 k-points): 9 s on 16 vCPUs (AMD EPYC).", "Our DFT code, r²SCAN+rVV10+SOC single point with density of states (4 atoms, 1,323 k-points): 15 s on 16 vCPUs (AMD EPYC).", "Together these used 13 vCPU-minutes."]}}